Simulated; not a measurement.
{"formula": "LaAuZn", "space_group": "P-6m2", "property": "optical response and colour of a metal", "method": {"name": "r²SCAN", "program": "dft", "known_error": "In our tests on 21 metals, its reflectance near 633 nm missed the measured one by 4 percentage points in the median, but by 19 to 28 in copper, TiN and AuAl₂, and in an earlier test by 38 in VN."}, "notes": ["The spectrum is that of independent particles, without local fields or spin–orbit coupling. The free electrons' damping isn't calculated, but taken as 0.1 eV. The transitions between bands are smeared by 0.1 eV, and their lifetimes, which would smooth peaks and dips, are left out.", "A reflectance is a flat surface's at normal incidence, and the colour is that of its mirror reflection in daylight. They and ε are means over polarisations. The film is free-standing and has that mean ε, and the sunlight is AM1.5G. The sphere is far smaller than the wavelength, and a value for a range is a mean over photon energy.", "r²SCAN puts the filled d bands of Au too high, so any transitions from them begin too low, in a true metal by some tenths of an eV. r²SCAN misplaces the f levels of La, so the transitions from or to them are unreliable.", "The lowest plasmon is taken as the first energy at which ε₁ rises through zero with an ε₂ under 2, or under 5 if that zero is sharp. The strongest peak of energy loss can lie far higher. Over 8 eV ε₁ often grazes zero, so the plasmon can be many eV wide, and another zero could have counted. Its energy hasn't been tested against measurement."], "caution": "The crystal's structure or ground state is in some doubt; see the notes after the results.", "values": {"unscreened_plasma_energy_of_free_electrons_eV": 4.62, "least_unscreened_plasma_energy_over_polarisations_eV": 3.96, "polarisation_of_plasmon_and_onset": "across c", "lowest_plasmon_eV": 12.29, "interband_onset_eV": null, "reflectance_percent": {"450 nm": 48, "550 nm": 62, "633 nm": 69, "650 nm": 70}, "permittivity_at_633_nm": {"ε1": -11, "ε2": 12}, "interband_ε2": {"0.5 eV": 76, "0.75 eV": 62, "1 eV": 40, "1.25 eV": 28, "1.5 eV": 20, "2 eV": 11, "3 eV": 6.4, "5 eV": 6.6}, "plasmonic_quality_−ε1/ε2_at_633_nm": 0.95, "colour_CIELAB": {"L*": 83, "a*": 2, "b*": 13, "C*": 13}, "sunlight_absorbed_by_an_opaque_piece_percent": 33, "daylight_through_a_10_nm_film_percent": 41, "width_of_hyperbolic_range_eV": 0.0, "absorption_of_a_small_sphere_in_water_um2_per_um3": {"400 to 700 nm": 31, "700 to 1350 nm": 4.4}, "mean_interband_ε2_from_800_to_2500_nm": 44}, "structure": {"cell": {"a": 4.613, "c": 3.803}, "sites": [["La", "1a", 0, 0, 0], ["Au", "1d", "1/3", "2/3", 0.5], ["Zn", "1f", "2/3", "1/3", 0.5]], "relaxed_in": "r²SCAN", "starting_structure": "a calculated one from the Alexandria database"}, "ground_state": {"method": "r²SCAN", "program": "dft", "energy_above_hull_meV_per_atom": 9, "magnetic_order": "none"}, "notes_on_the_results": {"notes": ["The free electrons' plasma energy is 4.62 eV (4.9 across c and 4.0 along c). The plasmon is given for light polarised across c, where the crystal conducts best. That polarisation's ε₁ first rises through zero at 3.61 eV, but with an ε₂ of 3.9 that is too damped to count as a plasmon. With such a loss a zero counts only if its width is under a fifth of its energy, and this one's width is 1.34 eV. The lowest zero that is sharp, or has little loss, is the plasmon at 12.29 eV.", "Up to 8 eV, the mean ε₂ of the transitions between bands has a local peak of 7.2 at 4.4 eV. For light polarised across c, the ε₂ of the transitions between bands is already over 1 at 0.3 eV, the lowest energy that is looked at, so no onset is given. A clear window, in which it stays under 1 just above the plasmon, is looked for only where the plasmon lies under 5 eV.", "Between 0.5 and 5 eV, a small sphere of it in water absorbs with its most prominent peak at 3.18 eV, where its cross-section for each volume is 57 μm² per μm³ and ε is −2.1 + 4.7i for the polarisation that absorbs most. The sphere's plasmon needs ε₁ near −3.5 and a small ε₂.", "From 4.07 eV to 5.43 eV, ε₁ is negative for one polarisation and positive for another, and that is the widest of several such stretches. But to count as hyperbolic it has to be larger in size than ε₂ in both, and no such range is 0.05 eV wide. Within that stretch it comes nearest at 4.44 eV, where ε is 2.1 + 7.1i across c and −1.8 + 6.7i along c.", "The remaining notes are on the crystal's structure and ground state.", "The crystal lies 9 meV per atom above another structure of this formula, one built by analogy with a form of CeAuZn, in space group Pnma."]}, "run_times": {"this_property": ["r²SCAN single point with independent-particle optics (3 atoms, 1,200 k-points, 55 bands, k·p interpolation between the k-points): 36 s on 4 vCPUs (AMD EPYC)."]}}